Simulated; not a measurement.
{"formula": "SrNb4O6", "space_group": "P4/mmm", "property": "core-level shift in X-ray photoemission", "of": {"line": "Nb 3d", "reference": "niobium, in space group 229"}, "method": {"name": "r²SCAN without spin–orbit coupling, with a core electron lifted to the Fermi level on one atom in a supercell of 88 atoms, and the valence electrons relaxed (ΔSCF). Our own script subtracts the reference crystal's result", "program": "VASP 6.6.1", "known_error": "In our tests on 43 lines of metals it missed the measured shifts by 0.3 eV on average, and Pd's and Pt's in intermetallics were about 0.6 too high."}, "notes": ["The sites of Nb are numbered as the structure lists them, and a value without a site is the mean over its atoms.", "A positive shift is a higher binding energy than the reference's. The initial-state part is from the level's depth in the ground state, and the screening part is positive where the hole is screened less well than in the reference. Satellites, vibrations and surfaces are left out.", "The level's depth is from the crystal's own cell, and the screening part from two runs of the supercell with the same settings, with the hole and without. There the hole's atom is a species of its own, and the others may have softer PAW files.", "The reference was calculated at its measured structure."], "caution": "The crystal's structure or ground state is in some doubt; see the notes after the results.", "structure": {"cell": {"a": 4.172, "c": 16.238}, "sites": [["Sr", "2g", 0, 0, 0.125], ["Nb", "1c", 0.5, 0.5, 0], ["Nb", "1d", 0.5, 0.5, 0.5], ["Nb", "2h", 0.5, 0.5, 0.2485], ["Nb", "4i", 0, 0.5, 0.3685], ["O", "2e", 0, 0.5, 0.5], ["O", "2f", 0, 0.5, 0], ["O", "2g", 0, 0, 0.3738], ["O", "2h", 0.5, 0.5, 0.119], ["O", "4i", 0, 0.5, 0.2378]], "relaxed_in": "r²SCAN", "starting_structure": "a calculated one from the Materials Project"}, "values": {"binding_energy_from_the_fermi_level_eV": 204.24, "binding_energy_shift_eV": 1.94, "initial_state_part_eV": 2.01, "screening_part_eV": -0.08, "binding_energy_from_the_fermi_level_by_site_eV": {"Nb1": 205.53, "Nb2": 204.0, "Nb3": 204.22, "Nb4": 203.98}, "binding_energy_shift_by_site_eV": {"Nb1": 3.23, "Nb2": 1.7, "Nb3": 1.91, "Nb4": 1.68}, "initial_state_part_by_site_eV": {"Nb1": 3.48, "Nb2": 1.8, "Nb3": 2.05, "Nb4": 1.68}, "screening_part_by_site_eV": {"Nb1": -0.25, "Nb2": -0.1, "Nb3": -0.14, "Nb4": 0.0}, "counted_from": "the Fermi level", "reference_counted_from": "the Fermi level"}, "ground_state": {"method": "r²SCAN", "program": "our DFT code", "energy_above_hull_meV_per_atom": 12, "magnetic_order": "none"}, "notes_on_the_results": {"notes": ["The remaining notes are on the crystal's structure and ground state.", "Another structure of this formula, in space group P4/mmm too but with its atoms arranged differently, lies 7 meV per atom below the crystal."]}, "run_times": {"this_property": ["VASP, r²SCAN ground state with its core levels, 2 runs: 19 s (1 atom, 23×23×23 k-mesh) and 12 min (22 atoms, 288 k-points) on 16 vCPUs.", "VASP, r²SCAN ΔSCF core-level binding energy from a ground state and a core-hole run, 5 runs: from 7.2 min (27 atoms, 4×4×4 k-mesh) to 66 min (88 atoms, 32 k-points) on 16 vCPUs, summing to 2.6 h.", "Together these used 45 vCPU-hours.", "Its runs, timed or not, include those on its reference."]}}